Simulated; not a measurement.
{"formula": "VW4Cr5", "space_group": "P4/mmm", "property": "optical response and colour of a metal", "method": {"name": "r²SCAN", "program": "dft", "known_error": "In our tests on 21 metals, its reflectance near 633 nm missed the measured one by 4 percentage points in the median, but by 19 to 28 in copper, TiN and AuAl₂, and in an earlier test by 38 in VN."}, "notes": ["The spectrum is that of independent particles, without local fields or spin–orbit coupling. The free electrons' damping isn't calculated, but taken as 0.1 eV. The transitions between bands are smeared by 0.1 eV, and their lifetimes, which would smooth peaks and dips, are left out.", "A reflectance is a flat surface's at normal incidence, and the colour is that of its mirror reflection in daylight. They and ε are means over polarisations. The film is free-standing and has that mean ε, and the sunlight is AM1.5G. The sphere is far smaller than the wavelength, and a value for a range is a mean over photon energy.", "These are the figures of the magnetic order that is given, and can change much with that order. The plasma energy and colour can be far off if the moments are false.", "The lowest plasmon is taken as the first energy at which ε₁ rises through zero with an ε₂ under 2, or under 5 if that zero is sharp. The strongest peak of energy loss can lie far higher. Over 8 eV ε₁ often grazes zero, so the plasmon can be many eV wide, and another zero could have counted. Its energy hasn't been tested against measurement.", "The remaining notes are on the crystal's structure and ground state.", "r²SCAN puts the magnetic metals Cr, Fe and Co too low in energy beside many of their compounds, so one that has been made can seem unstable, most of all where that element is among its competing phases.", "r²SCAN can give a metal moments that are too large, or that the real one lacks, and can choose the wrong order."], "structure": {"cell": {"a": 3.001, "c": 14.973}, "sites": [["V", "1a", 0, 0, 0], ["W", "2g", 0, 0, 0.1977], ["W", "2g", 0, 0, 0.3993], ["Cr", "1d", 0.5, 0.5, 0.5], ["Cr", "2h", 0.5, 0.5, 0.0972], ["Cr", "2h", 0.5, 0.5, 0.2986]], "relaxed_in": "r²SCAN", "starting_structure": "a calculated one from the Alexandria database"}, "values": {"unscreened_plasma_energy_of_free_electrons_eV": 4.87, "least_unscreened_plasma_energy_over_polarisations_eV": 4.41, "polarisation_of_plasmon_and_onset": "across c", "lowest_plasmon_eV": 17.37, "interband_onset_eV": null, "reflectance_percent": {"450 nm": 57, "550 nm": 59, "633 nm": 60, "650 nm": 61}, "permittivity_at_633_nm": {"ε1": 4.6, "ε2": 35}, "interband_ε2": {"0.5 eV": 49, "0.75 eV": 31, "1 eV": 32, "1.25 eV": 35, "1.5 eV": 40, "2 eV": 34, "3 eV": 27, "5 eV": 20}, "colour_CIELAB": {"L*": 81, "a*": 0, "b*": 2, "C*": 2}, "sunlight_absorbed_by_an_opaque_piece_percent": 39, "daylight_through_a_10_nm_film_percent": 13, "width_of_hyperbolic_range_eV": 0.0, "absorption_of_a_small_sphere_in_water_um2_per_um3": {"400 to 700 nm": 8.4, "700 to 1350 nm": 3.2}, "mean_interband_ε2_from_800_to_2500_nm": 35}, "ground_state": {"method": "r²SCAN", "program": "dft", "energy_above_hull_meV_per_atom": 147, "magnetic_order": "ferrimagnetic"}, "notes_on_the_results": {"notes": ["The free electrons' plasma energy is 4.87 eV (5.1 across c and 4.4 along c). The plasmon is given for light polarised across c, where the crystal conducts best. That polarisation's ε₁ first rises through zero at 0.87 eV, but with an ε₂ of 35 that is too damped to count as a plasmon. The lowest zero that is sharp, or has little loss, is the plasmon at 17.37 eV.", "Up to 8 eV, the mean ε₂ of the transitions between bands has a local peak of 44 at 1.6 eV. For light polarised across c, the ε₂ of the transitions between bands is already over 1 at 0.3 eV, the lowest energy that is looked at, so no onset is given. A clear window, in which it stays under 1 just above the plasmon, is looked for only where the plasmon lies under 5 eV.", "The absorption of a small sphere of it in water has no strong, clear peak between 0.5 and 5 eV, but rises to 25 μm² per μm³ by 5 eV. The sphere's plasmon needs ε₁ near −3.5 and a small ε₂."]}, "run_times": {"this_property": ["r²SCAN single point with independent-particle optics (10 atoms, 676 k-points, 338-point k-mesh for the optics, 165 bands, k·p interpolation between the k-points, spin-polarised): 4.2 min on 4 vCPUs (AMD EPYC)."]}}